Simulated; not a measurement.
{"formula": "Sr5In2Ge", "space_group": "I4/mcm", "property": "magnetic moments under pressure", "method": {"name": "r²SCAN, from cells of slightly less and more volume with the shape and atoms relaxed, at 0 K", "program": "dft", "known_error": "In our tests of r²SCAN on three strongly magnetic metals, the net moment's fall with pressure was within 12% of the measured one in two of them, but three times too small in YFe₂, and in 29 crystals whose d ln m/d ln V was 1 or more, another meta-GGA found no magnetic order in half, and typically differed by a factor of two in the rest."}, "caution": "Some of these results are doubtful; see the notes after them.", "structure": {"cell": {"a": 8.497, "c": 16.46}, "sites": [["Sr", "4c", 0, 0, 0], ["Sr", "16l", 0.1785, 0.6785, 0.1491], ["In", "8h", 0.3838, 0.8838, 0], ["Ge", "4a", 0, 0, 0.25]], "relaxed_in": "r²SCAN", "starting_structure": "a guess, made by putting other elements into a known structure and scaling its cell"}, "values": {"log_moment_slope_with_log_volume": -0.31, "hydrostatic_bulk_modulus_GPa": 25.6}, "ground_state": {"method": "r²SCAN", "program": "dft", "energy_above_hull_meV_per_atom": 84, "magnetic_order": "ferromagnetic", "kind_of_order_is_decided_in_this_method": false}, "notes_on_the_results": {"notes": ["With 2% less and more volume (steps of 0.02 in ln V), and the shape and atoms relaxed, in the same magnetic order, the pressure changes by +0.53 and −0.49 GPa, which is a bulk modulus of 25.6 GPa. Each 1% of volume changes a by 0.30% and c by 0.41%.", "The integral of the spin density's size, which is 0.21 μB per atom, changes by +0.51% when squeezed and by −0.73% when stretched, so d ln m/d ln V is −0.31. The net moment changes by +0.010 and −0.014 μB per formula unit.", "In this method a strain lowers the structure's energy, so it is mechanically unstable, and these results are for it with its symmetry kept.", "The remaining notes are on the crystal's structure and ground state.", "The magnetic order is undecided, since the lowest states are too close to rank with confidence. DFT often gives a metal weak moments that the real one lacks, so this one's may not be real."]}, "run_times": {"this_property": ["r²SCAN relaxation in a fixed cell, 7 runs (16 atoms, 147 k-points, spin-polarised): from 29 s to 81 s (both of those: 4 steps) on 16 vCPUs, summing to 5.3 min."]}}